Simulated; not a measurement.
{"formula": "Sr2RuIrO6", "space_group": "R-3", "property": "band gap and magnetic moments under pressure", "method": {"name": "r²SCAN, from cells of slightly less and more volume with the shape and atoms relaxed, at 0 K", "program": "dft", "known_error": "In our tests of r²SCAN on nine mostly stiff crystals without moments, the gap's dE/d ln V was on average 1.0 eV from the measured one and its dE/dP 7 meV per GPa, though a soft crystal's error per GPa can be many times that, and those tests say nothing of a magnet's slopes."}, "notes": ["The remaining notes are on the crystal's structure and ground state.", "The magnetic orders were compared without spin–orbit coupling, which is strong on Ru and Ir, and can change which is lowest.", "r²SCAN can choose the wrong magnetic order, or give one to a crystal that really has none."], "caution": "Some of these results are doubtful; see the notes after them.", "values": {"gap_slope_with_pressure_meV_per_GPa": 1.0, "gap_slope_with_log_volume_eV": -0.19, "least_direct_gap_slope_with_log_volume_eV": 0.43, "log_moment_slope_with_log_volume": 0.08, "hydrostatic_bulk_modulus_GPa": 188}, "structure": {"cell": {"a": 5.638, "c": 13.304}, "sites": [["Sr", "6c", 0, 0, 0.2506], ["Ru", "3a", 0, 0, 0], ["Ir", "3b", 0, 0, 0.5], ["O", "18f", 0.0054, 0.4385, 0.7496]], "relaxed_in": "r²SCAN", "starting_structure": "a calculated one from the Alexandria database"}, "ground_state": {"method": "r²SCAN", "program": "dft", "energy_above_hull_meV_per_atom": 26, "band_gap_eV": 0.1, "band_gap_with_spin_orbit_eV": 0.0, "magnetic_order": "ferromagnetic"}, "notes_on_the_results": {"notes": ["With 1% less and more volume (steps of 0.01 in ln V), and the shape and atoms relaxed, in the same magnetic order, the pressure changes by +1.92 and −1.84 GPa, which is a bulk modulus of 188 GPa. Each 1% of volume changes a by 0.27% and c by 0.46%.", "The r²SCAN gap changes by 0 meV when squeezed and by −3 meV when stretched, so dE/d ln V is −0.19 eV and dE/dP is 1.0 meV per GPa. The two sides differ, so that slope is rough.", "The least direct gap changes by −4 meV when squeezed and by +4 meV when stretched, so its dE/d ln V is 0.43 eV and its dE/dP is −2.3 meV per GPa.", "The integral of the spin density's size, which is 0.31 μB per atom, changes by −0.08% when squeezed and by +0.08% when stretched, so d ln m/d ln V is 0.08. The net moment doesn't change.", "A slope of under 1 eV in the volume is within the method's error, so even its sign is unsure.", "Spin–orbit coupling closes the gap in r²SCAN, so these values, which leave it out, may be far off.", "The remaining notes are on the crystal's structure and ground state.", "Without a U, the gap in r²SCAN of a compound with moments on an open d shell can be several times too narrow."]}, "run_times": {"this_property": ["r²SCAN relaxation in a fixed cell, 5 runs (10 atoms, 7×7×7 k-mesh, spin-polarised): from 11 s (1 step) to 19 s (4 steps) on 16 vCPUs (AMD EPYC), summing to 74 s.", "r²SCAN single point with band energies, 3 runs (10 atoms, 7×7×7 k-mesh, bands at 177 k-points, spin-polarised): 16 to 18 s each on 16 vCPUs (AMD EPYC), summing to 51 s.", "Together these used 33 vCPU-minutes."]}}